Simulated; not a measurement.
{"formula": "CaP2O6", "space_group": "Cc", "property": "point defect", "of": {"defect": "interstitial O"}, "method": {"name": "r²SCAN supercell at one k-point, searched from several starting structures in PBEsol, corrected for its size, and set against HSE06's band edges", "program": "VASP 6.6.1, with our DFT code for the band edges and the permittivity, and pydefect 0.10.1 for the correction"}, "notes": ["Charges from +2 to −2 were calculated, in a supercell of 144 atoms whose images lie 13.5 Å apart. There, at one mean-value k-point, away from Γ, VASP relaxed 16 defect structures with PBEsol, and then, with r²SCAN, the best at each charge that the defect held. A relaxation stops, often at its first step in the second functional, once it is predicted to gain under 4 meV more in the first or 8 meV in the second, and that gain is counted. One that runs out of steps may have up to 50 meV left. The size correction (after Kumagai and Oba) uses a static permittivity of 5.8 to 13.6 by axis.", "Each charge's spin was chosen at a k-point that splits degenerate levels, and in PBEsol unless another came close there, so a higher one may be the true one. Only its likeliest places were calculated, so a lower one may have been missed. Only the nearest neighbours are listed, so longer bonds may be left out.", "The remaining notes are on the crystal's structure and ground state.", "A real form can lie above another if it is made at high pressure or temperature. DFT can also misrank two forms, as r²SCAN puts rutile above anatase, and hcp Co above bcc.", "The gap in r²SCAN is typically 20 to 30% too narrow, by our tests."], "caution": "Some of these results are doubtful; see the notes after them.", "structure": {"cell": {"a": 13.694, "b": 20.015, "c": 6.757, "beta": 94.62}, "sites": [["Ca", "4a", 0, 0.0526, 0], ["Ca", "4a", -0.0005, 0.432, 0.508], ["Ca", "4a", 0.2429, 0.3096, 0.5157], ["Ca", "4a", 0.2569, 0.1919, 0.9923], ["P", "4a", 0.0733, 0.2939, 0.1738], ["P", "4a", 0.0854, 0.1681, 0.6642], ["P", "4a", 0.1696, 0.0703, 0.3736], ["P", "4a", 0.1854, 0.4452, 0.8353], ["P", "4a", 0.3173, 0.445, 0.1964], ["P", "4a", 0.3497, 0.0674, 0.6288], ["P", "4a", 0.4196, 0.1774, 0.3646], ["P", "4a", 0.4368, 0.3131, 0.8367], ["O", "4a", 0.0163, 0.2299, 0.2362], ["O", "4a", 0.0295, 0.3059, 0.951], ["O", "4a", 0.0558, 0.3516, 0.3047], ["O", "4a", 0.0768, 0.146, 0.873], ["O", "4a", 0.1029, 0.0159, 0.2922], ["O", "4a", 0.109, 0.4895, 0.9065], ["O", "4a", 0.1126, 0.1048, 0.5414], ["O", "4a", 0.1565, 0.2236, 0.6451], ["O", "4a", 0.1522, 0.3902, 0.6963], ["O", "4a", 0.1785, 0.2745, 0.1696], ["O", "4a", 0.2069, 0.1196, 0.2351], ["O", "4a", 0.2505, 0.4124, 0.0183], ["O", "4a", 0.2586, 0.0347, 0.502], ["O", "4a", 0.2658, 0.4856, 0.7288], ["O", "4a", 0.3183, 0.1124, 0.7867], ["O", "4a", 0.3172, 0.4007, 0.3732], ["O", "4a", 0.3396, 0.2787, 0.8297], ["O", "4a", 0.3515, 0.2301, 0.4209], ["O", "4a", 0.4037, 0.1073, 0.4674], ["O", "4a", 0.4174, 0.0121, 0.6981], ["O", "4a", 0.4175, 0.4629, 0.1406], ["O", "4a", 0.4217, 0.1623, 0.1483], ["O", "4a", 0.4393, 0.3802, 0.745], ["O", "4a", 0.4789, 0.3134, 0.0656]], "relaxed_in": "r²SCAN", "starting_structure": "a measured one from the Crystallography Open Database"}, "values": {"stable_charges": null, "transition_levels": null, "formation_energy_with_fermi_level_at_valence_band_top_eV": null, "formation_energy_with_fermi_level_in_mid_gap_eV": null}, "ground_state": {"method": "r²SCAN", "program": "our DFT code", "energy_above_hull_meV_per_atom": 18, "magnetic_order": "none"}, "notes_on_the_results": {"notes": ["The band edges are HSE06's, by our DFT code, 7.7 eV apart. Aligned by the mean electrostatic potential, HSE06's valence-band top lies 0.84 eV below r²SCAN's, and its conduction-band bottom 0.35 eV above r²SCAN's, whose gap is 6.50 eV with the supercell's settings. Unless it is said below, a deep level stays put while those edges move, so its depth changes by that edge's shift.", "The defect's levels aren't settled, since at a charge of −2 a run didn't finish or didn't settle.", "The study goes on without counting those runs of the defect, so none of the numbers below is settled. As the Fermi level rises through the gap, the defect's charge goes from +1 to 0, then −1, then −2. (+1/0) lies 1.75 eV above the valence-band top and 5.95 eV below the conduction-band bottom. (0/−1) lies 3.07 eV above the valence-band top and 4.63 eV below the conduction-band bottom. (−1/−2) lies 3.70 eV above the valence-band top and 3.99 eV below the conduction-band bottom.", "At a charge of −2, it has 2 P at 1.59 to 1.87 Å, and 2 O atoms have moved 0.9 to 1.1 Å away from it. At a charge of −1, with one unpaired electron and 94% of the atoms' spin on two O, it has 1 P at 1.63 Å and 1 Ca at 2.45 Å, and one O atom has moved 0.9 Å away from it. At a charge of 0, it has 1 O at 1.58 Å and 1 P at 1.75 Å. At a charge of +1, with one unpaired electron and 66% of the atoms' spin on one O, it has 1 O at 1.38 Å.", "Formation energy, not settled: 2.53 eV with the Fermi level in mid-gap (1.71 eV at the valence-band top and −5.17 eV at the conduction-band bottom), under the conditions of growth that favour the defect most, with a chemical potential, counted from the element at 0 K, of −1.10 eV for O, in equilibrium with O₂ gas at 1000 K and 1 bar. Under the conditions that favour it least, it costs 1.98 eV more. Where the energy is below zero, the defect would form until it had moved the Fermi level. These energies put the crystal 2 meV per atom above its competing phases of other formulas, which is within the functional's error, so it is taken as level with them, which narrows the chemical potentials' range or fixes them.", "At a charge of −1 the defect can capture an electron from the conduction-band bottom, which frees 3.99 eV. Its luminescence isn't settled, since its levels aren't, so these numbers are only for information. The atoms then rearrange, by 26.1 amu^½ Å in mass-weighted distance, and give 2.86 eV to phonons, so the emission peaks at 1.13 eV. Of that relaxation, 0.54 eV is the correction for the cell's size, mostly for the ions' polarisation beyond it. The motion and its forces are only those within the cell. An atom moves by 1.5 Å or more, so that distance is too long if a like site lies nearer. By the forces that set off that motion, the phonons' mean energy is 72 meV, and so the Huang–Rhys factor is 40. That makes the band 1.07 eV wide at half its height in the cold, and 1.14 eV at 300 K. The two states' parabolas cross 0.11 eV up, which is the classical barrier to capture without light. Any error in HSE06's gap passes into these energies.", "At a charge of −2 at least one starting structure didn't settle, or rearranged the whole cell, and is left out.", "The remaining notes are on the crystal's structure and ground state.", "The crystal lies 18 meV per atom above another structure of this formula, a measured one (COD 4000621) in space group Cc too but with its atoms arranged differently."], "on_the_method": {"known_error": "This sort of defect wasn't checked systematically, but donors' levels deeper than 0.1 eV were 0.4 eV from measured ones on average, and anion vacancies' 0.6 eV; formation energies were 0.5 eV off for Schottky and Frenkel pairs, nearly all in halides, and a like calculation of neutral oxygen vacancies was 0.8 eV off."}}, "run_times": {"this_property": ["Our DFT code, r²SCAN single point (72 atoms, 12 k-points): 14 s on 16 vCPUs (AMD EPYC).", "Our DFT code, HSE06 single point with band energies (72 atoms, 6 k-points, bands at 1 k-point): 6.5 min on 32 vCPUs (AMD EPYC).", "Our DFT code, r²SCAN single point with band energies (72 atoms, 24 k-points, bands at 4 k-points): 42 s on 16 vCPUs (AMD EPYC).", "Our DFT code, r²SCAN DFPT Γ-point phonons, permittivity and Born charges with their ground state (72 atoms, 12 k-points, further k-points of its own for the field's response): 9.6 min on 16 vCPUs (AMD EPYC).", "pydefect, finite-size charge corrections, 16 runs: 2 to 3 s each on 4 vCPUs, summing to 39 s.", "Its runs, timed or not, include those on the perfect crystal, and any on an element, but not those behind its hull of competing phases."]}}